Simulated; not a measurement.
{"formula": "RbLiCl2", "space_group": "Cmcm", "property": "effective masses", "method": {"name": "r²SCAN+rVV10 without spin–orbit coupling or phonons, as the bare bands' conductivity masses, averaged over each edge's carriers at 300 K", "program": "The DFT code and BoltzTraP2 26.3.1", "known_error": "In our tests against HSE06 with spin–orbit coupling, r²SCAN's mean masses were 8% off for the electrons of 12 semiconductors and 13% off for the holes of nine, which were mostly too light."}, "notes": ["A carrier's mass is the harmonic mean over directions.", "The distance to the next band is the least at one k-point, among the states within 0.1 eV of the edge.", "Values are capped at 50 mₑ. A heavier mass is only rough, and the interpolation's noise can make it far too light.", "The remaining notes are on the crystal's structure and ground state.", "The gap of a halide in r²SCAN+rVV10 is typically 25 to 35% too narrow, by our tests."], "values": {"electron_mass_mₑ": 0.46, "electron_masses_by_direction_mₑ": {"along c": 0.44, "along a": 0.46, "along b": 0.48}, "electron_density_of_states_mass_mₑ": 0.45, "effective_density_of_conduction_states_at_300_K_per_cm3": 7.6e+18, "conduction_bottom_at": "Γ", "distance_to_the_next_conduction_band_eV": 1.43, "hole_mass_mₑ": 1.8, "hole_masses_by_direction_mₑ": {"along c": 0.62, "along a": 41, "along b": "over 50"}, "hole_density_of_states_mass_mₑ": 7.2, "effective_density_of_valence_states_at_300_K_per_cm3": 4.9e+20, "valence_top_at": "Γ", "distance_to_the_next_valence_band_eV": 0.09}, "structure": {"cell": {"a": 4.09, "b": 14.351, "c": 7.098}, "sites": [["Rb", "4c", 0, 0.3705, 0.25], ["Li", "4c", 0, 0.1046, 0.25], ["Cl", "4a", 0, 0, 0], ["Cl", "4c", 0, 0.6907, 0.25]], "relaxed_in": "r²SCAN+rVV10", "starting_structure": "a calculated one from the Materials Project"}, "ground_state": {"method": "r²SCAN+rVV10", "program": "dft", "energy_above_hull_meV_per_atom": 0, "magnetic_order": "none"}, "notes_on_the_results": {"notes": ["Holes, whose edge lies at Γ: 0.62 mₑ along c, 41.1 along a and 180 along b, with a harmonic mean of 1.83. Their density-of-states mass, with all bands and valleys, is 7.24 mₑ. At the edge's own wavevector, the next band lies 0.16 eV lower. Among the states within 0.1 eV of the edge, that vertical distance falls to about 0.09 eV."]}, "run_times": {"this_property": ["r²SCAN+rVV10 single point with band energies, 2 runs (8 atoms, 48 k-points): 8 s (bands at 21 k-points) and 10 s (bands at 56 k-points) on 4 vCPUs (AMD EPYC).", "r²SCAN+rVV10 single point with band energies, 4 runs (8 atoms, 48 k-points): from 5 s to 8 s (both of those: bands at 320 k-points) on 16 vCPUs (AMD EPYC), summing to 26 s.", "BoltzTraP2, band interpolation and Boltzmann transport (8 atoms, 6 bands, 519 irreducible k-points): 21 s on 4 vCPUs (AMD EPYC).", "Together these used 9.5 vCPU-minutes."]}}